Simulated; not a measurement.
{"formula": "Li2Sr2ZrS5", "space_group": "C2/m", "property": "electric field gradients and quadrupole couplings", "method": {"name": "r²SCAN", "program": "dft", "known_error": "In our tests on 74 crystals, 83 quadrupole couplings of various elements lay typically 10% from the measured ones, and within 25% four times in five, though small ones can be far off."}, "notes": ["The gradients are for atoms at rest. Vzz is the tensor's principal value of largest size. A coupling is the size of eQVzz/h, for the isotope's tabulated quadrupole moment Q (Stone, IAEA, INDC(NDS)-0833, 2021). A site's number counts its element's sites in the structure's order.", "The remaining notes are on the crystal's structure and ground state.", "The gap in r²SCAN is typically 20 to 30% too narrow, by our tests."], "caution": "Some of these results are doubtful; see the notes after them.", "structure": {"cell": {"a": 13.219, "b": 3.91, "c": 9.733, "beta": 120.7}, "sites": [["Li", "4i", 0.409, 0, 0.6553], ["Sr", "4i", 0.1678, 0, 0.7313], ["Zr", "2a", 0, 0, 0], ["S", "2d", 0, 0.5, 0.5], ["S", "4i", 0.1678, 0, 0.2872], ["S", "4i", 0.3976, 0, 0.066]], "relaxed_in": "r²SCAN", "starting_structure": "a calculated one, made by putting other elements into a structure from the Materials Project or the Crystallography Open Database and relaxing it with the learned potential PET-OMat"}, "values": {"sites": {"Li": {"Vzz_1e21_V_per_m2": 0.133, "asymmetry": 0.76, "Vzz_axis": "towards a neighbouring S", "isotope": "7Li", "quadrupole_coupling_size_MHz": 0.129, "highest_NQR_line_MHz": 0.07}, "Sr": {"Vzz_1e21_V_per_m2": 4.52, "asymmetry": 0.25, "isotope": "87Sr", "quadrupole_coupling_size_MHz": 33.3, "highest_NQR_line_MHz": 5.53}, "Zr": {"Vzz_1e21_V_per_m2": -10.8, "asymmetry": 0.19, "isotope": "91Zr", "quadrupole_coupling_size_MHz": 46.1, "highest_NQR_line_MHz": 13.7}, "S1": {"Vzz_1e21_V_per_m2": -0.77, "asymmetry": 0.8, "isotope": "33S", "quadrupole_coupling_size_MHz": 1.3, "highest_NQR_line_MHz": 0.715}, "S2": {"Vzz_1e21_V_per_m2": 1.06, "asymmetry": 0.36, "isotope": "33S", "quadrupole_coupling_size_MHz": 1.79, "highest_NQR_line_MHz": 0.913}, "S3": {"Vzz_1e21_V_per_m2": -3.81, "asymmetry": 0.54, "isotope": "33S", "quadrupole_coupling_size_MHz": 6.4, "highest_NQR_line_MHz": 3.35}}}, "ground_state": {"method": "r²SCAN", "program": "dft", "energy_above_hull_meV_per_atom": 25, "magnetic_order": "none"}, "notes_on_the_results": {"notes": ["Where the asymmetry is near 1, Vzz's sign and axis say little."]}, "run_times": {"this_property": ["r²SCAN single point with electric field gradients (10 atoms, 200 k-points): 21 s on 4 vCPUs (Intel Xeon)."]}}